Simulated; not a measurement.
{"formula": "Ca2AuSb", "space_group": "Fm-3m", "property": "point defect", "of": {"defect": "N on Sb's site"}, "method": {"name": "r²SCAN+rVV10 supercell at one k-point, searched from several starting structures in PBEsol, corrected for its size, and set against HSE06's band edges", "program": "VASP 6.6.1, with our DFT code for the band edges and the permittivity, and pydefect 0.10.1 for the correction"}, "notes": ["Charges from +2 to −4 were calculated, in a supercell of 48 atoms whose images lie 10.5 Å apart. There, at one mean-value k-point, away from Γ, VASP relaxed 31 defect structures with PBEsol, and then, with r²SCAN+rVV10, the best at each charge that the defect held. A relaxation stops, often at its first step in the second functional, once it is predicted to gain under 4 meV more in the first or 8 meV in the second, and that gain is counted. One that runs out of steps may have up to 50 meV left. The size correction (after Kumagai and Oba) uses a static permittivity of 47. Across a direct gap of only 0.50 eV that permittivity may be too large, and so the correction too small.", "N₂ is taken as no richer than at 1000 K and 1 bar, and all else is at 0 K.", "The remaining notes are on the crystal's structure and ground state.", "The ground state's two gaps alone don't show whether spin–orbit coupling has inverted the bands.", "Without spin–orbit coupling, a narrow gap in r²SCAN+rVV10 of a compound of Sb, Te, Hg or Tl can be too wide as well as too narrow.", "With spin–orbit coupling a gap in r²SCAN+rVV10 is usually too narrow, unless the bands are inverted, so it needn't be nearer the real one than the gap without."], "caution": "Some of these results are doubtful; see the notes after them.", "values": {"host_band_gap_eV": 0.36, "stable_charges": [0, -1], "transition_levels": [{"charges": "0/-1", "above_valence_band_eV": 0.18, "below_conduction_band_eV": 0.18}], "formation_energy_with_fermi_level_at_valence_band_top_eV": {"+2": 2.79, "+1": 2.51, "0": 2.38, "-1": 2.55, "-4": 3.91}, "formation_energy_with_fermi_level_in_mid_gap_eV": 2.37, "growth_for_these_energies": {"favours_the_defect": "most", "chemical_potentials_from_elements_at_0_K_eV": {"N": -1.3, "Sb": -0.9}, "in_equilibrium_with": ["the phases into which the crystal would decompose, in its place", "solid CaAu₂ from the Materials Project", "solid Ca₅AuSb₃ from our own calculations", "solid Ca₃SbN from the Materials Project"]}, "unpaired_electrons": {"0": 0, "-1": 1}}, "structure": {"cell": {"a": 7.446}, "sites": [["Ca", "8c", 0.25, 0.25, 0.25], ["Au", "4a", 0, 0, 0], ["Sb", "4b", 0.5, 0.5, 0.5]], "relaxed_in": "r²SCAN+rVV10", "starting_structure": "a calculated one from the Open Quantum Materials Database"}, "ground_state": {"method": "r²SCAN+rVV10", "program": "our DFT code", "energy_above_hull_meV_per_atom": 43, "magnetic_order": "none"}, "notes_on_the_results": {"notes": ["Aligned by the mean electrostatic potential, HSE06's valence-band top lies 0.06 eV above r²SCAN+rVV10's, and its conduction-band bottom 0.04 eV below r²SCAN+rVV10's, whose gap is 0.46 eV with the supercell's settings. These values leave out spin–orbit coupling, which narrows the ground state's gap by 0.38 eV. Unless it is said below, a deep level stays put while those edges move, so its depth changes by that edge's shift.", "No positive state was found to be stable in the gap (though the crossing (+1/0) lies only 0.13 eV inside the valence band). At a charge of −1 the electron has a wide orbital made of the band's own states, so that electron's energy is counted from the conduction-band bottom, and moves with it from r²SCAN to HSE06.", "At a charge of 0, it has 1 Au at 2.11 Å and 4 Ca at 2.38 Å, where Sb had 8 Ca at 3.22 Å and 6 Au at 3.72 Å (of which 4 Ca are now 4.74 to 4.82 Å away and 5 Au are now 4.06 to 5.58 Å away), and lies 2.2 Å off the site. At a charge of −1, with one unpaired electron, it has 1 Au at 2.10 Å and 4 Ca at 2.38 Å, where Sb had 8 Ca at 3.22 Å and 6 Au at 3.72 Å (of which 4 Ca are now 4.73 to 4.80 Å away and 5 Au are now 4.13 to 5.61 Å away), and lies 2.2 Å off the site.", "At a charge of −4 it or the atoms near it can rearrange, but the best such structure that was found misses being stable by 0.28 eV where it comes nearest: it has 1 Au at 2.21 Å and 4 Ca at 2.32 Å, where Sb had 8 Ca at 3.22 Å and 6 Au at 3.72 Å (of which 4 Ca are now 4.48 to 4.52 Å away and 5 Au are now 4.02 to 5.30 Å away), and lies 1.8 Å off the site.", "These energies put the crystal 43 meV per atom above its competing phases of other formulas, so it is taken as level with them, which narrows the chemical potentials' range or fixes them.", "The following capture's numbers are only for information, and aren't settled, since a carrier has a wide orbital, which so small a cell confines. At a charge of 0 the defect can capture an electron from the conduction-band bottom, which frees 0.18 eV. The atoms then move, by 2.3 amu^½ Å in mass-weighted distance, and give 0.07 eV to phonons, so the emission peaks at 0.11 eV. Of that relaxation, 0.02 eV is the correction for the cell's size, mostly for the ions' polarisation beyond it. The motion and its forces are only those within the cell. They relax too little within the cell for the phonons' energy to be told from noise, but by a classical estimate the band is 0.14 eV wide at half its height at 300 K. As it came, that energy is 22 meV, for a Huang–Rhys factor of 3.4, which is only for information. The two states' parabolas cross 0.04 eV up, which is the classical barrier to capture without light. Any error in HSE06's gap passes into these energies.", "With the Fermi level at the valence-band top, the formation energy is 3.01 eV at a charge of −2 and 3.34 eV at −3. By these runs those charges are never stable, and in a larger cell the defect may not keep them.", "At a charge of +2 and +1, where it isn't stable, the last carriers may be the band's own, which only so small a cell holds near the defect. The size correction reaches 1.5 eV, so the energy at a charge of −4 is less sure. At a charge of 0 and −1 it has moved so far that it is really an interstitial beside a vacancy. An electron that might trap itself beside it wasn't sought. Only the nearest neighbours are listed, so longer bonds may be left out.", "The remaining notes are on the crystal's structure and ground state.", "Another structure of this formula, one from our own calculations in space group P2_1/m, lies 42 meV per atom below the crystal."], "on_the_method": {"known_error": "This sort of defect wasn't checked systematically, but donors' levels deeper than 0.1 eV were 0.4 eV from measured ones on average, and anion vacancies' 0.6 eV; formation energies were 0.5 eV off for Schottky and Frenkel pairs, nearly all in halides, and a like calculation of neutral oxygen vacancies was 0.8 eV off."}}, "run_times": {"this_property": ["Our DFT code, r²SCAN single point, 2 runs (4 atoms): 5 s (5×5×5 k-mesh) and 6 s (7×7×7 k-mesh) on 4 vCPUs (AMD EPYC).", "Our DFT code, r²SCAN single point with band energies, 4 runs (4 atoms, 6×6×6 k-mesh): from 6 s (bands at 18 k-points) to 7 s (bands at 21 k-points) on 4 vCPUs (AMD EPYC), summing to 26 s.", "Our DFT code, HSE06 single point with band energies (4 atoms, 5×5×5 k-mesh, bands at 3 k-points): 13 s on 16 vCPUs (AMD EPYC).", "Our DFT code, r²SCAN single point with band energies (4 atoms, 6×6×6 k-mesh, bands at 4 k-points): 6 s on 4 vCPUs (Intel Xeon).", "Our DFT code, r²SCAN DFPT Γ-point phonons, permittivity and Born charges with their ground state (4 atoms, 7×7×7 k-mesh, 11×11×11 k-mesh for the density and further k-points of its own for the field's response): 2.2 min on 4 vCPUs (Intel Xeon).", "pydefect, finite-size charge corrections, 38 runs: 2 to 3 s each on 4 vCPUs (Intel Xeon), summing to 77 s.", "Its runs, timed or not, include those on the perfect crystal, and any on an element, but not those behind its hull of competing phases."]}}